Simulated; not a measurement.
{"property": "formation energy and charge levels of a defect in a 2D semiconductor or insulator", "host": "monolayer SnSe (puckered)", "formula": "SnSe", "defect": "Ge on a site of Sn", "symbol": "Ge_Sn", "series": ["Atoms on a site of Sn, in monolayer SnSe, with what is put in changing", "Monolayers with Ge on the site of a cation, with the host changing"], "method": "Plane-wave PAW DFT in our DFT code, on a free-standing monolayer that repeats only in its plane, with no symmetry and no vibrations. r²SCAN+rVV10 made 61 rough relaxations in a cell of 48 sites at one k-point, from different sites, remade bonds, random moves and net spins, and from the lowest neutral shapes among 120 relaxations in the learned potential PET-MAD and in another. r²SCAN+rVV10 relaxed the lowest few at each charge in the main cell of 100 sites at Γ, and HSE06, which has no dispersion here, relaxed the lowest few of those, and each charge's shape at the next. r²SCAN+rVV10 also tried HSE06's lowest. rev-vdW-DF2 relaxed only r²SCAN+rVV10's lowest, or failing that HSE06's. Each of these three functionals has its own lattice, which is held. Forces were brought under 0.025 eV/Å. The charges from −2 to +2 were tried. The screened hybrid is a single point on HSE06's structure. It is r²SCAN with a share of exact exchange that follows the sheet's calculated screening, from 7% at short range to 100% at long range. Spin–orbit coupling is only in the values that name it, which are single points with any moment along the normal. Each listed charge's lowest state in the main cell was tested by our DFT code's search for lower electronic states. A charged cell is corrected to a lone defect by our own form of the dielectric-slab correction (after Komsa and others, Phys. Rev. X 4, 031044), with r²SCAN+rVV10's static polarisabilities and the far atoms' potentials.", "lab_check_and_known_error": "This kind missed its lab check for levels, sites and ionisation energies, and passed it for the type of doping. The levels were measured by tunnelling in Mo and W dichalcogenides on substrates, while these sheets are free, and are themselves uncertain by 0.1 to 0.35 eV. With spin–orbit shifts added, HSE06's one-electron levels missed 21 measured depths by 0.30 eV on average (14% of the gap, against a mark of 10%), mostly by being shallower, and ordered 87% of clearly different pairs rightly. Its charge transition levels missed 12 by 0.29 eV (15%), the screened hybrid's by 0.27 (14%), and both ordered only 55% rightly. HSE06 had the measured type of doping in 24 of 26 cases, and the site, shape or spin in 10 of 14, some of them measured on thicker crystals, and two hosts' ionisation energies missed by 3% on average. Before doubtful measurements were set aside those were 25 of 29, 10 of 15 and, for three hosts, 6%. No formation energy was checked against a measurement. In r²SCAN+rVV10, and mostly in Mo and W dichalcogenides, a cell about twice as large moved formation energies and levels by 0.02 eV on average (under 1% of the mean energy or gap), though a shallow carrier's can move by 0.2. In that functional VASP repeated 49 formation energies to 0.02 eV on average (0.7% of their mean size), and 99 levels to under 0.01 eV (0.3% of the gap). In 59 cases from across this kind, a search with three times the starts found an HSE06 state that was over 0.1 eV lower (4% of a typical gap) at 10 of 195 charges, by up to 0.85 eV, though at none in a Mo or W dichalcogenide.", "definitions": "A defect counts as named while its guests stay near their sites and no other atom leaves its own by most of a bond. Other defects of the same atoms, such as swaps, weren't searched in full. Charge transition levels are thermodynamic, between the lowest shapes and spins found at each charge, and include the weakly screened energy of charging a sheet in vacuum. Of the band gaps, only the screened hybrid's and G₀W₀'s have that energy too, so a level just beyond another method's edge (a negative depth) can be inside a free sheet's gap. The screened hybrid's depths can be a few tenths of an eV too large, as its gap is mostly wider than G₀W₀'s and lacks spin–orbit coupling. A substrate or a dielectric would narrow the gap, and make donors and acceptors shallower. A carrier spreads over the cell if its mean weight on the outer half of the atoms is over 60% of that on all. A charge that is only such a carrier isn't counted, and a method that doesn't hold a charge has no value for its levels. A defect that is positive at mid-gap acts as a donor, and one that is negative as an acceptor, while a neutral one may still be a deep trap. There two charges are given where a level lies within 0.1 eV, and a neutral defect's spread carrier counts as given up. The screening length is 2π times the in-plane polarisability. One-electron levels are Kohn–Sham eigenvalues above that method's valence band, aligned by the far atoms with no charge correction. They're among the ten bands on either side of the last filled one, less those that spread over the cell. Without spin or spin–orbit coupling each holds two electrons. HSE06's solid reservoirs have r²SCAN+rVV10's cells, which are scaled to its own minimum unless they hold layers, chains or molecules. In a limit that is rich in one of the host's elements, the monolayer sets the other's, and no further compound is considered. A method in which the monolayer is unstable against its elements has no such limits. Heights count from the bent sheet, and nearest atoms are in Å from the defect's middle, with z along the normal. Moments are Hirshfeld's. A small v is a vacancy.", "notes": ["Ge_Sn(+2) fits the model of its charge poorly, so its correction is less sure.", "At the charge +1, HSE06 didn't hold a further hole at the defect.", "At the charge -1, r²SCAN+rVV10 didn't hold a further electron at the defect.", "At the charge -2, r²SCAN+rVV10 didn't hold a further electron at the defect."], "host_values": {"lattice_constants_Å": {"HSE06": [4.196, 4.51], "r²SCAN+rVV10": [4.168, 4.492], "rev-vdW-DF2": [4.267, 4.393]}, "bonds_in_HSE06_Å": {"Sn–Se": [2.69, 2.82]}, "band_gap_eV": {"HSE06": 1.6, "screened hybrid": 2.19, "r²SCAN+rVV10": 1.39, "rev-vdW-DF2": 1.01, "r²SCAN+rVV10 with spin–orbit coupling": 1.3, "G₀W₀ from r²SCAN, on HSE06's structure": 2.22}, "valence_band_from_the_vacuum_eV": {"HSE06": -4.77, "screened hybrid": -5.08, "r²SCAN+rVV10": -4.65, "rev-vdW-DF2": -4.53, "r²SCAN+rVV10 with spin–orbit coupling": -4.64}, "static_screening_length_in_r²SCAN+rVV10_Å": 116.7, "carriers_trapped_by_the_perfect_sheet": {"about": "In the same cells and methods, the sheet with no defect was searched for a pair of holes or of electrons that traps itself, from joined atoms and broken bonds, and in HSE06 for a single carrier, from a few distortions. A positive depth means that they are lower trapped than in the band, and a negative one that the state is metastable. No barrier to trapping was calculated, and none of this was checked against a measurement.", "states": [{"carriers": "two electrons", "structure_in_HSE06": "Of the host's atoms, these have drawn together: Se–Sn from 3.37 to 2.87 Å, Se–Sn from 3.37 to 2.95 Å and Sn–Sn from 4.20 to 3.13 Å. Of the host's atoms, these have drawn apart: Se–Sn from 2.82 to 3.43 Å (×2). The sheet bends by 0.4 Å across the cell.", "transition": "(0/-2)", "below_the_conduction_band_eV": {"HSE06": -0.22, "screened hybrid": 0.1, "r²SCAN+rVV10": -0.31}}]}, "formation_energy_eV_per_formula_unit": {"HSE06": -0.79, "r²SCAN+rVV10": -0.65, "rev-vdW-DF2": -0.69}}, "formation_energy_when_neutral_eV": {"from diamond-structure Ge and α-Sn": {"HSE06": 0.46, "r²SCAN+rVV10": 0.52, "rev-vdW-DF2": 0.42}, "on the two limits": "They are lower bounds, since a guest's own compounds with the host's elements may form first, which can raise them by several eV.", "Sn-rich, with Ge from diamond-structure Ge": {"HSE06": 0.46, "r²SCAN+rVV10": 0.52, "rev-vdW-DF2": 0.42}, "Se-rich, with Ge from diamond-structure Ge": {"HSE06": -0.32, "r²SCAN+rVV10": -0.13, "rev-vdW-DF2": -0.27}}, "charge_with_the_Fermi_level_at_mid_gap": {"HSE06": "0", "screened hybrid": "0", "r²SCAN+rVV10": "0", "rev-vdW-DF2": "0"}, "charges_stable_within_the_gap": {"HSE06": [0], "screened hybrid": [0]}, "charge_transition_levels": [{"transition": "(+2/0)", "caution": "Some of these results are doubtful; see the notes after them.", "from_the_vacuum_eV": {"HSE06": -4.99, "screened hybrid": -5.09, "r²SCAN+rVV10": -5.08, "rev-vdW-DF2": -5.08, "r²SCAN+rVV10 with spin–orbit coupling": -5.09}, "above_the_valence_band_eV": {"HSE06": -0.22, "screened hybrid": -0.01, "r²SCAN+rVV10": -0.43, "rev-vdW-DF2": -0.55, "r²SCAN+rVV10 with spin–orbit coupling": -0.45}, "below_the_conduction_band_eV": {"HSE06": 1.82, "screened hybrid": 2.2, "r²SCAN+rVV10": 1.82, "rev-vdW-DF2": 1.56, "r²SCAN+rVV10 with spin–orbit coupling": 1.75}, "notes_on_the_results": {"caution": ["At the charge +2 the carrier is lower when spread over the cell in r²SCAN+rVV10, where a higher state that holds it is counted."]}}], "agreement_of_the_methods": "HSE06, r²SCAN+rVV10 and rev-vdW-DF2 agree on the sign of the formation energy from the elements, and span 0.10 eV, or 19% of the largest. HSE06, screened hybrid, r²SCAN+rVV10 and rev-vdW-DF2 agree on its charge at mid-gap. From the vacuum, the 4 functionals' (+2/0) levels span 0.10 eV, or 6% of HSE06's gap.", "states": [{"charge": 2, "method": "HSE06", "net_spin_μB": 0, "structure": "One Se lies 0.15 Å outwards and 1.09 Å sideways from a site of Se, with 1 Ge at 2.39 Å and 2 Sn at 2.81 and 3.09 Å. From it, that site's other neighbours are 1 Sn at 4.28 Å. One Ge lies 0.84 Å inwards and 0.35 Å sideways from a site of Sn, with 4 Se at 2.35, 2.39 (×2) and 2.41 Å. Those two sites are 3.37 Å apart. Of the host's atoms, these have drawn together: Se–Sn from 3.37 to 2.85 Å. The sheet bends by 0.2 Å across the cell.", "Bader_charges_e": ["Se -0.74", "Ge +1.07"], "one_electron_levels_in_the_gap_eV": {"HSE06": ["1.34: empty, 48% on Se, 41% on Sn, 11% on Ge"], "r²SCAN+rVV10 with spin–orbit coupling": ["0.92 (×2): empty"]}, "charge_correction_eV": 1.71, "nearest_atoms": ["Se 0.51 0.99 1.22", "Ge -0.51 -0.99 0.37", "Se -2.46 -2.15 1.12", "Se -0.79 -0.51 -1.91", "Se 1.22 -2.60 0.84", "Sn 1.26 1.41 -1.46", "Sn -1.01 3.68 1.28", "Sn 3.61 3.95 1.40", "Sn 3.41 -0.75 1.29", "Se -3.05 1.88 1.04", "Sn -2.88 -3.04 -1.52", "Sn 1.34 -3.27 -1.82", "Se 3.32 4.03 -1.26", "Se 3.40 -0.38 -1.37", "Se -0.82 4.05 -1.36"]}, {"charge": 0, "method": "HSE06", "net_spin_μB": 0, "structure": "One Ge lies 0.22 Å inwards and 0.09 Å sideways from a site of Sn, with 3 Se at 2.50 and 2.63 (×2) Å.", "Bader_charges_e": ["Ge +0.76"], "one_electron_levels_in_the_gap_eV": {"HSE06": [], "r²SCAN+rVV10 with spin–orbit coupling": []}, "nearest_atoms": ["Ge 0.00 0.00 1.16", "Se 0.00 0.45 -1.31", "Se 1.98 -1.72 1.13", "Se -1.99 -1.72 1.13", "Se 2.08 2.69 1.21", "Se -2.09 2.69 1.21", "Sn -2.09 -2.18 -1.52", "Sn 2.08 -2.19 -1.53", "Sn 2.09 2.34 -1.46", "Sn -2.10 2.34 -1.46", "Sn -4.14 0.10 1.38", "Sn 4.13 0.10 1.38"]}], "run_times": ["r²SCAN+rVV10 single point in our DFT code (48 atoms): 23 s on 4 vCPUs (AMD EPYC).", "r²SCAN+rVV10 rough relaxations of the search, up to eight in turn, in our DFT code, 14 runs (48 atoms): 39 to 1,626 s each on 4 vCPUs (AMD EPYC, Intel Xeon).", "relaxations with a learned potential, and not DFT (48 atoms): 2 s on one shared H100.", "relaxations with the learned potential PET-MAD, and not DFT (48 atoms): 71 s on 16 vCPUs (AMD EPYC).", "r²SCAN+rVV10 single point in our DFT code, 4 runs (100 atoms): 43 to 113 s each on 16 vCPUs (AMD EPYC, Intel Xeon).", "r²SCAN+rVV10 relaxation in our DFT code, 9 runs (100 atoms): 64 to 452 s each on 16 vCPUs (AMD EPYC, Intel Xeon).", "HSE06 single point in our DFT code (100 atoms): 12 s on one H200.", "HSE06 relaxation in our DFT code, 2 runs (100 atoms): 289 to 9,280 s each on 16 vCPUs (AMD EPYC, Intel Xeon).", "HSE06 relaxation in our DFT code (100 atoms): 11 s on one H200.", "HSE06 search for a lower electronic state in our DFT code (100 atoms): 44 s on one H100.", "r²SCAN+rVV10 search for a lower electronic state in our DFT code, 2 runs (100 atoms): 203 to 218 s each on 16 vCPUs (Intel Xeon).", "screened hybrid single point in our DFT code (100 atoms): 36 s on one H200.", "screened hybrid single point with a search for a lower electronic state in our DFT code (100 atoms): 48 s on one H100.", "rev-vdW-DF2 single point in our DFT code (100 atoms): 33 s on 16 vCPUs (AMD EPYC).", "rev-vdW-DF2 relaxation with a search for a lower electronic state in our DFT code, 2 runs (100 atoms): 67 to 109 s each on 16 vCPUs (AMD EPYC, Intel Xeon).", "r²SCAN+rVV10 spin–orbit single point in our DFT code (100 atoms): 15 s on one H200.", "r²SCAN+rVV10 spin–orbit single point with a search for a lower electronic state in our DFT code, 2 runs (100 atoms): 12 to 29 s each on one H100.", "HSE06 search for a lower electronic state in our DFT code (100 atoms): 35 s on one H200.", "screened hybrid single point with a search for a lower electronic state in our DFT code (100 atoms): 45 s on one H200."]}